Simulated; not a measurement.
{"formula": "Ba2UTe4", "space_group": "Pbam", "property": "electric field gradients and quadrupole couplings", "method": {"name": "r²SCAN+rVV10", "program": "dft", "known_error": "In our tests on 74 crystals, none a known magnet or with a U, 83 quadrupole couplings lay typically 10% from the measured ones, but small ones can be far off, and in four salts with nearly degenerate d orbitals Fe's Mössbauer splittings were mostly 1.6 to 3 times too large."}, "notes": ["The gradients are for atoms at rest. Vzz is the tensor's principal value of largest size. A coupling is the size of eQVzz/h, for the isotope's tabulated quadrupole moment Q (Stone, IAEA, INDC(NDS)-0833, 2021). A site's number counts its element's sites in the structure's order.", "Spin–orbit coupling is left out, which can move the gradients at and beside U and Te. In our tests it moved some heavy elements' by next to nothing, and Bi's in Bi₂Se₃ by over half.", "The gradients are those of the magnetic state, whose order, uneven filling of the orbitals or slight distortion can give a site a gradient or an asymmetry that the structure's symmetry forbids. Where it makes a site's atoms differ, the largest is given. An NQR line leaves out the hyperfine field of that order, which would split it.", "The remaining notes are on the crystal's structure and ground state.", "A partly filled 5f shell has several states in r²SCAN, and a calculation can end in one that is up to 0.1 eV per atom above the lowest, with another gap and another ranking of the magnetic orders.", "The ground state's moments on uranium are the spins alone, without the orbital moments that spin–orbit coupling brings. The real moments on uranium, and their order, may be quite different, or they may vanish.", "r²SCAN+rVV10 can choose the wrong magnetic order, or give one to a crystal that really has none."], "caution": "Some of these results are doubtful; see the notes after them.", "structure": {"cell": {"a": 8.6, "b": 13.606, "c": 4.806}, "sites": [["Ba", "4g", 0.0882, 0.3199, 0], ["U", "2b", 0, 0, 0.5], ["Te", "4g", 0.2225, 0.0532, 0], ["Te", "4h", 0.1302, 0.7954, 0.5]], "relaxed_in": "r²SCAN+rVV10", "starting_structure": "a calculated one from the Alexandria database"}, "values": {"sites": {"Ba": {"Vzz_1e21_V_per_m2": -5.25, "asymmetry": 0.62, "Vzz_axis": "at 49° to its shortest bond (to Te)", "isotope": "137Ba", "quadrupole_coupling_size_MHz": 30.0, "highest_NQR_line_MHz": 15.9}, "U": {"Vzz_1e21_V_per_m2": null}, "Te1": {"Vzz_1e21_V_per_m2": 2.15, "asymmetry": 1.0}, "Te2": {"Vzz_1e21_V_per_m2": -1.92, "asymmetry": 0.91}}}, "ground_state": {"method": "r²SCAN+rVV10", "program": "dft", "energy_above_hull_meV_per_atom": 37, "magnetic_order": "antiferromagnetic"}, "notes_on_the_results": {"notes": ["In 10²¹ V/m², Vzz comes out as −7.06 (asymmetry 0.13) at U. That isn't given as a value, since the f shell may be partly filled, and this calculation can't be relied on for which of its orbitals are filled.", "Where the asymmetry is near 1, Vzz's sign and axis say little.", "The remaining notes are on the crystal's structure and ground state.", "In r²SCAN+rVV10, a gap as narrow as this crystal's is often half the real one, or less."]}, "run_times": {"this_property": ["r²SCAN+rVV10 single point with electric field gradients (14 atoms, 72 k-points, spin-polarised): 2.3 min on 16 vCPUs (Intel Xeon)."]}}